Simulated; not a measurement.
{"material": "TiNi on diamond(111)", "family": "contacts to diamond", "design": {"semiconductor": "diamond", "face": "(111)", "contact": "TiNi", "termination": null}, "name": "TiNi on diamond(111)", "semiconductor": "diamond", "semiconductor_face": "(111)", "contact": "TiNi", "contact_structure": "relaxed from COD 9010010", "contact_space_group": "P2_1/m", "spin": "none, so any magnetic order is left out", "terminating_element": null, "segregated_element": null, "method": "Periodic cells of alternating semiconductor and contact, each with two interfaces and its own orientation of the contact, which takes the strain. The learned potential PET-MAD chose each cell's endings and arrangement. Our DFT code then relaxed all but the semiconductor's middle in r²SCAN (PAW, 480 eV). A barrier joins r²SCAN's Fermi level to the bulk's HSE06 band edges through the electrostatic potential in that middle, with spin–orbit coupling in the valence edge. It and the interface energy are means of the cell's two interfaces. The interface energy is against the bulk semiconductor and the strained contact, whose strain energy is the learned potential's, at the chemical potentials given, and against the pure element for any added atoms. A relaxation has settled once its forces are under 0.12 eV/Å and the next step promises under 0.03 eV, or once they are under 0.35 eV/Å and two steps have gained under 0.03 eV.", "check_against_measurements": {"summary": "This method failed its comparison with measurements on such contacts. Against published hole barriers of 38 contacts on bare or terminated diamond, it was 0.62 eV off (root mean square), and 0.31 eV too high on average. The difference between two contacts or terminations was 0.66 eV off, which ties with the 0.67 eV of predicting none. Compounds and interface energies are unchecked. That comparison came before terminated faces were made to keep their order, and a rerun of most of those cases was no better. The calculated gap is 5.30 eV, against a measured 5.47 (as quoted by Baumann and Nemanich, Journal of Applied Physics 83, 2072, 1998). So these values are this method's, and aren't known to be a real contact's.", "properties": {}}, "notes": ["every interface is clean and at 0 K; the search lets the outer 3 to 4 Å of each crystal mix, which for a reactive metal can take up most or all of the contact, as that may be only 11 Å thick", "the search is short and can miss the lowest arrangement, and the barriers have no image lowering or band bending", "the k-mesh is shifted to leave out the zone's centre, so states at a band's very edge aren't sampled; a negative barrier means that the Fermi level lies in the band, and its size is rough", "VASP supplied the band edges' small steps from the k-mesh to the true extrema, and the spin–orbit shift"], "electron_barrier_eV": 3.91, "hole_barrier_eV": 1.39, "hse06_band_gap_eV": 5.3, "interface_energy_J_per_m2": 2.63, "values_are": "means over the cells", "cells_without_a_result": 0, "barrier_standard_error_eV": 0.07, "barrier_standard_error_is": "from the 0.14 eV by which such a contact's cells usually scatter", "chemical_potentials_against_the_elements_eV": {"C": 0.0, "Ti": -0.41, "Ni": -0.41}, "cells": [{"contact_face": "(10-2)", "contact_strains_percent": [2.3, -5.0], "area_angstrom2": 49.4, "formula": "C163Ni22Ti25", "electron_barrier_eV": 3.86, "hole_barrier_eV": 1.44, "interface_energy_J_per_m2": 2.57, "rough_electron_barriers_at_the_semiconductors_upper_and_lower_faces_from_the_field_in_its_middle_eV": [3.79, 3.92], "k_mesh": [4, 4, 1], "largest_force_eV_per_angstrom": 0.249, "relaxation_settled": true, "thickest_mixed_layer_angstrom": 0.2, "contact_atoms": 47, "contact_atoms_over_3.6_angstrom_from_the_semiconductors": 27, "structure_from_the_learned_potential": {"lattice_angstrom": [[7.553, 0.0, 0.0], [-3.777, 6.541, 0.0], [2.445, -0.646, 31.626]], "species": ["Ni", "Ni", "Ti", "Ti", "Ti", "Ti", "Ni", "Ni", "Ni", "Ni", "Ti", "Ti", "Ti", "Ti", "Ni", "Ti", "C", "C", "C", "C", "C", "C", "C", "C", "C", "C", "C", "C", "C", "C", "C", "C", "C", "C", "C", "C", "C", "C", "C", "C", "C", "C", "C", "C", "C", "C", "C", "C", "C", "C", "C", "C", "C", "C", "C", "C", "C", "C", "C", "C", "C", "C", "C", "C", "C", "C", "C", "C", "C", "C", "C", "C", "C", "C", "C", "C", "C", "C", "C", "C", "C", "C", "C", "C", "C", "C", "C", "C", "C", "C", "C", "C", "C", "C", "C", "C", "C", "C", "C", "C", "C", "C", "C", "C", "C", "C", "C", "C", "C", "C", "C", "C", "C", "C", "C", "C", "C", "C", "C", "C", "C", "C", "C", "C", "C", "C", "C", "C", "C", "C", "C", "C", "C", "C", "C", "C", "C", "C", "C", "C", "C", "C", "C", "C", "C", "C", "C", "C", "C", "C", "C", "C", "C", "C", "C", "C", "C", "C", "C", "C", "C", "C", "C", "C", "C", "C", "C", "C", "C", "C", "C", "C", "C", "C", "C", "C", "C", "C", "Ni", "Ti", "C", "Ti", "Ti", "Ti", "Ni", "Ni", "Ni", "Ni", "Ti", "Ti", "Ti", "Ti", "Ni", "Ni", "Ni", "Ni", "Ti", "Ti", "Ti", "Ti", "Ni", "Ni", "Ni", "Ni", "Ti", "Ti", "Ti", "Ti", "Ni", "Ni"], "cartesian_positions_angstrom": [[-2.471, 4.923, -13.324], [1.352, 5.128, -12.816], [1.252, 2.502, -12.788], [5.252, 2.582, -12.799], [7.274, 0.044, -12.586], [-0.919, 6.52, -12.481], [-0.614, 4.036, -11.863], [3.249, 3.897, -11.92], [5.027, 0.632, -11.607], [1.264, 0.767, -10.635], [-2.463, 4.66, -10.394], [3.487, 2.014, -10.242], [-0.827, 1.932, -10.228], [1.18, 3.669, -10.203], [-0.296, 5.959, -10.16], [2.519, 5.792, -10.164], [5.041, 2.906, -8.54], [1.248, 0.732, -8.514], [-1.248, 5.104, -8.485], [2.514, 2.912, -8.473], [3.788, 5.084, -8.479], [3.767, 0.703, -8.469], [0.007, 2.917, -8.455], [6.301, 0.71, -8.457], [1.275, 5.083, -8.45], [5.035, 1.439, -8.021], [3.781, 3.636, -8.002], [2.503, 1.447, -8.002], [-1.253, 3.647, -8.012], [-2.514, 5.827, -8.004], [0.009, 1.451, -7.981], [0.008, 5.805, -7.972], [1.269, 3.624, -7.96], [2.538, 5.811, -7.95], [2.517, 1.44, -6.427], [3.789, 3.622, -6.427], [-2.512, 5.815, -6.433], [-1.258, 3.635, -6.426], [5.036, 1.458, -6.431], [0.009, 1.449, -6.418], [0.004, 5.81, -6.417], [1.27, 3.626, -6.406], [2.527, 5.809, -6.4], [3.777, 2.174, -5.921], [6.3, 2.181, -5.924], [5.039, 4.363, -5.922], [1.268, 2.173, -5.914], [-1.257, 6.532, -5.914], [2.534, 4.354, -5.909], [1.26, 6.544, -5.914], [3.788, 6.536, -5.912], [0.007, 4.358, -5.914], [3.778, 2.171, -4.367], [6.288, 2.177, -4.37], [-2.517, 4.359, -4.369], [1.26, 2.18, -4.368], [2.524, 4.355, -4.365], [2.518, -0.006, -4.368], [5.035, 0.002, -4.37], [0.001, -0.004, -4.363], [-0.001, 4.354, -4.37], [5.032, 2.905, -3.856], [3.778, 5.086, -3.852], [6.294, 0.719, -3.854], [-0.0, 2.902, -3.854], [-1.257, 5.086, -3.856], [1.263, 0.722, -3.858], [2.519, 2.902, -3.853], [1.26, 5.086, -3.855], [3.772, 0.716, -3.856], [5.036, 2.907, -2.313], [3.777, 5.088, -2.313], [6.294, 0.727, -2.313], [0.0, 2.907, -2.313], [-1.259, 5.088, -2.313], [1.259, 0.727, -2.313], [2.518, 2.907, -2.313], [1.259, 5.088, -2.313], [3.777, 0.727, -2.313], [-1.259, 3.634, -1.799], [-2.518, 5.814, -1.799], [0.0, 1.454, -1.799], [1.259, 3.634, -1.799], [0.0, 5.814, -1.799], [2.518, 1.454, -1.799], [3.777, 3.634, -1.799], [2.518, 5.814, -1.799], [5.036, 1.454, -1.799], [-1.259, 3.634, -0.257], [-2.518, 5.814, -0.257], [0.0, 1.454, -0.257], [1.259, 3.634, -0.257], [0.0, 5.814, -0.257], [2.518, 1.454, -0.257], [3.777, 3.634, -0.257], [2.518, 5.814, -0.257], [5.036, 1.454, -0.257], [0.0, 4.361, 0.257], [-1.259, 6.541, 0.257], [1.259, 2.18, 0.257], [2.518, 4.361, 0.257], [1.259, 6.541, 0.257], [3.777, 2.18, 0.257], [5.036, 4.361, 0.257], [0.0, 0.0, 0.257], [-1.259, 2.18, 0.257], [0.0, 4.361, 1.799], [-1.259, 6.541, 1.799], [1.259, 2.18, 1.799], [2.518, 4.361, 1.799], [1.259, 6.541, 1.799], [3.777, 2.18, 1.799], [5.036, 4.361, 1.799], [0.0, 0.0, 1.799], [-1.259, 2.18, 1.799], [1.259, 5.088, 2.313], [3.777, 0.727, 2.313], [2.518, 2.907, 2.313], [3.777, 5.088, 2.313], [6.294, 0.727, 2.313], [5.036, 2.907, 2.313], [-1.259, 5.088, 2.313], [1.259, 0.727, 2.313], [0.0, 2.907, 2.313], [1.258, 5.087, 3.852], [3.779, 0.725, 3.852], [2.52, 2.911, 3.855], [3.775, 5.088, 3.851], [6.294, 0.72, 3.854], [5.036, 2.912, 3.857], [-1.257, 5.082, 3.855], [1.258, 0.732, 3.849], [0.004, 2.911, 3.861], [5.043, 1.457, 4.365], [3.78, 3.641, 4.363], [2.514, 1.451, 4.367], [1.261, 3.637, 4.365], [2.515, 5.811, 4.369], [-2.514, 5.818, 4.363], [-1.259, 3.629, 4.365], [-0.002, 1.454, 4.363], [0.0, 5.812, 4.366], [5.042, 1.446, 5.904], [3.778, 3.648, 5.896], [2.512, 1.454, 5.899], [2.518, 5.814, 5.918], [1.258, 3.629, 5.918], [-2.512, 5.815, 5.914], [-0.006, 1.451, 5.913], [-1.251, 3.633, 5.914], [0.005, 5.812, 5.911], [3.776, 2.192, 6.37], [-1.251, 6.542, 6.406], [1.264, 6.535, 6.424], [-2.516, 4.362, 6.418], [1.25, 2.175, 6.431], [7.554, -0.005, 6.415], [2.516, 4.363, 6.422], [0.005, 4.353, 6.432], [-1.254, 2.18, 6.432], [3.775, 2.197, 7.88], [2.51, -0.003, 7.978], [5.045, 0.005, 7.991], [7.547, -0.0, 7.984], [0.009, 4.348, 8.001], [1.255, 2.166, 8.014], [-2.517, 4.365, 8.004], [-1.253, 2.173, 8.009], [2.524, 4.376, 8.003], [3.779, 0.768, 8.382], [5.029, 2.897, 8.431], [2.521, 2.904, 8.434], [1.266, 0.716, 8.465], [1.246, 5.095, 8.505], [-1.246, 5.073, 8.501], [6.288, 0.732, 8.511], [3.782, 5.086, 8.529], [0.005, 2.89, 8.581], [3.782, 2.237, 9.857], [-0.193, 6.189, 10.148], [-0.013, 2.784, 10.184], [-3.588, 6.603, 10.217], [2.167, 4.154, 10.302], [-2.094, 4.0, 10.377], [5.766, 1.199, 10.598], [1.817, 1.632, 10.995], [0.024, 4.423, 11.658], [3.81, 4.81, 12.066], [-0.195, 2.073, 12.247], [3.93, 2.127, 12.308], [1.767, 6.113, 12.58], [-1.749, 6.177, 12.629], [1.899, 3.474, 12.929], [-1.861, 3.666, 13.14], [-0.021, 0.189, 14.038], [3.806, 0.37, 14.189], [0.07, 4.227, 14.454], [3.723, 4.181, 14.514], [5.773, 1.709, 14.842], [1.785, 1.711, 14.749], [-1.9, 5.653, 15.226], [1.909, 5.645, 15.231], [0.006, 2.453, 16.334], [3.782, 2.232, 16.151], [0.053, 6.226, 16.653], [3.717, 6.279, 16.781], [-2.094, 3.796, 17.045], [2.047, 3.744, 17.043], [1.908, 1.106, 17.226], [5.664, 1.26, 17.469]]}, "structure_relaxed_in_r2scan": {"lattice_angstrom": [[7.553, 0.0, 0.0], [-3.777, 6.541, 0.0], [2.395, -0.582, 31.631]], "species": ["Ni", "Ni", "Ti", "Ti", "Ti", "Ti", "Ni", "Ni", "Ni", "Ni", "Ti", "Ti", "Ti", "Ti", "Ni", "Ti", "C", "C", "C", "C", "C", "C", "C", "C", "C", "C", "C", "C", "C", "C", "C", "C", "C", "C", "C", "C", "C", "C", "C", "C", "C", "C", "C", "C", "C", "C", "C", "C", "C", "C", "C", "C", "C", "C", "C", "C", "C", "C", "C", "C", "C", "C", "C", "C", "C", "C", "C", "C", "C", "C", "C", "C", "C", "C", "C", "C", "C", "C", "C", "C", "C", "C", "C", "C", "C", "C", "C", "C", "C", "C", "C", "C", "C", "C", "C", "C", "C", "C", "C", "C", "C", "C", "C", "C", "C", "C", "C", "C", "C", "C", "C", "C", "C", "C", "C", "C", "C", "C", "C", "C", "C", "C", "C", "C", "C", "C", "C", "C", "C", "C", "C", "C", "C", "C", "C", "C", "C", "C", "C", "C", "C", "C", "C", "C", "C", "C", "C", "C", "C", "C", "C", "C", "C", "C", "C", "C", "C", "C", "C", "C", "C", "C", "C", "C", "C", "C", "C", "C", "C", "C", "C", "C", "C", "C", "C", "C", "C", "C", "Ni", "Ti", "C", "Ti", "Ti", "Ti", "Ni", "Ni", "Ni", "Ni", "Ti", "Ti", "Ti", "Ti", "Ni", "Ni", "Ni", "Ni", "Ti", "Ti", "Ti", "Ti", "Ni", "Ni", "Ni", "Ni", "Ti", "Ti", "Ti", "Ti", "Ni", "Ni"], "cartesian_positions_angstrom": [[-2.374, 4.819, -13.37], [1.402, 5.065, -12.913], [1.259, 2.425, -12.796], [5.484, 2.524, -12.802], [7.342, -0.123, -12.658], [-0.937, 6.463, -12.432], [-0.508, 4.018, -11.85], [3.316, 3.776, -12.03], [5.077, 0.577, -11.742], [1.321, 0.715, -10.585], [-2.436, 4.627, -10.416], [3.581, 1.994, -10.295], [-0.673, 1.846, -10.252], [1.266, 3.629, -10.23], [-0.235, 5.932, -10.133], [2.546, 5.782, -10.192], [5.027, 2.913, -8.528], [1.252, 0.732, -8.494], [-1.245, 5.103, -8.472], [2.535, 2.905, -8.476], [3.8, 5.077, -8.484], [3.767, 0.702, -8.458], [0.001, 2.915, -8.47], [6.292, 0.722, -8.466], [1.256, 5.088, -8.478], [5.032, 1.448, -8.012], [3.78, 3.637, -7.981], [2.506, 1.448, -7.993], [-1.258, 3.64, -8.014], [-2.513, 5.827, -7.998], [0.009, 1.451, -7.982], [0.001, 5.812, -7.945], [1.265, 3.625, -7.981], [2.531, 5.813, -7.978], [2.516, 1.449, -6.419], [3.778, 3.634, -6.418], [-2.516, 5.819, -6.423], [-1.262, 3.641, -6.429], [5.028, 1.459, -6.426], [0.0, 1.455, -6.419], [0.003, 5.816, -6.404], [1.263, 3.632, -6.418], [2.523, 5.812, -6.418], [3.772, 2.182, -5.915], [6.292, 2.184, -5.927], [5.035, 4.363, -5.918], [1.26, 2.179, -5.915], [-1.262, 6.541, -5.905], [2.519, 4.36, -5.911], [1.262, 6.545, -5.913], [3.78, 6.543, -5.914], [0.002, 4.362, -5.914], [3.776, 2.185, -4.368], [6.295, 2.181, -4.377], [-2.521, 4.36, -4.37], [1.254, 2.181, -4.366], [2.519, 4.36, -4.364], [2.519, -0.002, -4.361], [5.034, 0.002, -4.366], [-0.001, 0.005, -4.365], [-0.0, 4.362, -4.369], [5.039, 2.906, -3.857], [3.777, 5.091, -3.856], [6.29, 0.73, -3.856], [-0.004, 2.911, -3.856], [-1.263, 5.084, -3.855], [1.261, 0.728, -3.855], [2.514, 2.905, -3.856], [1.26, 5.088, -3.856], [3.776, 0.733, -3.855], [5.036, 2.907, -2.313], [3.777, 5.088, -2.313], [6.294, 0.727, -2.313], [0.0, 2.907, -2.313], [-1.259, 5.088, -2.313], [1.259, 0.727, -2.313], [2.518, 2.907, -2.313], [1.259, 5.088, -2.313], [3.777, 0.727, -2.313], [-1.259, 3.634, -1.799], [-2.518, 5.814, -1.799], [0.0, 1.454, -1.799], [1.259, 3.634, -1.799], [0.0, 5.814, -1.799], [2.518, 1.454, -1.799], [3.777, 3.634, -1.799], [2.518, 5.814, -1.799], [5.036, 1.454, -1.799], [-1.259, 3.634, -0.257], [-2.518, 5.814, -0.257], [0.0, 1.454, -0.257], [1.259, 3.634, -0.257], [0.0, 5.814, -0.257], [2.518, 1.454, -0.257], [3.777, 3.634, -0.257], [2.518, 5.814, -0.257], [5.036, 1.454, -0.257], [0.0, 4.361, 0.257], [-1.259, 6.541, 0.257], [1.259, 2.18, 0.257], [2.518, 4.361, 0.257], [1.259, 6.541, 0.257], [3.777, 2.18, 0.257], [5.036, 4.361, 0.257], [0.0, 0.0, 0.257], [-1.259, 2.18, 0.257], [0.0, 4.361, 1.799], [-1.259, 6.541, 1.799], [1.259, 2.18, 1.799], [2.518, 4.361, 1.799], [1.259, 6.541, 1.799], [3.777, 2.18, 1.799], [5.036, 4.361, 1.799], [0.0, 0.0, 1.799], [-1.259, 2.18, 1.799], [1.259, 5.088, 2.313], [3.777, 0.727, 2.313], [2.518, 2.907, 2.313], [3.777, 5.088, 2.313], [6.294, 0.727, 2.313], [5.036, 2.907, 2.313], [-1.259, 5.088, 2.313], [1.259, 0.727, 2.313], [0.0, 2.907, 2.313], [1.26, 5.09, 3.857], [3.778, 0.728, 3.856], [2.518, 2.908, 3.855], [3.778, 5.09, 3.853], [6.295, 0.724, 3.854], [5.037, 2.907, 3.855], [-1.259, 5.088, 3.858], [1.258, 0.726, 3.855], [0.001, 2.906, 3.858], [5.041, 1.453, 4.366], [3.777, 3.641, 4.362], [2.514, 1.452, 4.365], [1.259, 3.636, 4.366], [2.521, 5.814, 4.369], [-2.518, 5.816, 4.37], [-1.258, 3.634, 4.37], [-0.001, 1.452, 4.37], [0.001, 5.813, 4.37], [5.043, 1.453, 5.906], [3.779, 3.641, 5.904], [2.511, 1.455, 5.906], [2.518, 5.816, 5.92], [1.256, 3.633, 5.915], [-2.514, 5.816, 5.922], [-0.001, 1.454, 5.921], [-1.257, 3.633, 5.92], [0.002, 5.809, 5.919], [3.776, 2.186, 6.377], [-1.253, 6.54, 6.417], [1.26, 6.541, 6.418], [-2.514, 4.366, 6.426], [1.253, 2.183, 6.434], [7.554, 0.002, 6.424], [2.514, 4.362, 6.418], [-0.001, 4.349, 6.434], [-1.254, 2.182, 6.435], [3.776, 2.202, 7.893], [2.509, 0.007, 7.989], [5.039, 0.006, 7.991], [7.547, 0.003, 7.998], [-0.004, 4.352, 8.002], [1.261, 2.175, 8.01], [-2.524, 4.368, 8.008], [-1.259, 2.173, 8.011], [2.51, 4.376, 7.992], [3.781, 0.774, 8.399], [5.024, 2.904, 8.443], [2.524, 2.906, 8.443], [1.276, 0.731, 8.47], [1.228, 5.1, 8.488], [-1.251, 5.083, 8.504], [6.278, 0.727, 8.501], [3.767, 5.085, 8.505], [0.004, 2.892, 8.569], [3.795, 2.254, 9.95], [-0.256, 6.226, 10.185], [0.014, 2.8, 10.177], [-3.578, 6.556, 10.233], [2.152, 4.207, 10.274], [-2.022, 3.95, 10.433], [5.765, 1.111, 10.597], [1.751, 1.668, 10.911], [0.061, 4.396, 11.704], [3.813, 4.69, 12.04], [-0.219, 2.025, 12.238], [3.931, 2.046, 12.316], [1.729, 6.047, 12.556], [-1.733, 6.082, 12.614], [1.906, 3.383, 12.923], [-1.838, 3.616, 13.167], [-0.019, 0.068, 13.915], [3.821, 0.333, 14.214], [0.085, 4.153, 14.483], [3.728, 4.045, 14.482], [5.835, 1.622, 14.857], [1.739, 1.629, 14.723], [-1.906, 5.617, 15.234], [1.946, 5.526, 15.155], [0.037, 2.424, 16.371], [3.836, 2.154, 16.172], [0.178, 6.224, 16.633], [3.678, 6.275, 16.739], [-2.076, 3.772, 16.972], [2.068, 3.69, 17.027], [1.931, 0.98, 17.142], [5.717, 1.299, 17.644]]}}, {"contact_face": "(10-2)", "contact_strains_percent": [2.3, -5.0], "area_angstrom2": 49.4, "formula": "C162Ni23Ti25", "electron_barrier_eV": 3.94, "hole_barrier_eV": 1.36, "interface_energy_J_per_m2": 2.69, "k_mesh": [4, 4, 1], "largest_force_eV_per_angstrom": 0.195, "relaxation_settled": true, "thickest_mixed_layer_angstrom": 0.0, "contact_atoms": 48, "contact_atoms_over_3.6_angstrom_from_the_semiconductors": 31, "structure_from_the_learned_potential": {"lattice_angstrom": [[7.553, 0.0, 0.0], [-3.777, 6.541, 0.0], [-0.879, -1.205, 31.692]], "species": ["Ni", "Ni", "Ti", "Ti", "Ti", "Ti", "Ni", "Ni", "Ni", "Ni", "Ti", "Ti", "Ti", "Ti", "Ni", "Ni", "C", "C", "C", "C", "C", "C", "C", "C", "C", "C", "C", "C", "C", "C", "C", "C", "C", "C", "C", "C", "C", "C", "C", "C", "C", "C", "C", "C", "C", "C", "C", "C", "C", "C", "C", "C", "C", "C", "C", "C", "C", "C", "C", "C", "C", "C", "C", "C", "C", "C", "C", "C", "C", "C", "C", "C", "C", "C", "C", "C", "C", "C", "C", "C", "C", "C", "C", "C", "C", "C", "C", "C", "C", "C", "C", "C", "C", "C", "C", "C", "C", "C", "C", "C", "C", "C", "C", "C", "C", "C", "C", "C", "C", "C", "C", "C", "C", "C", "C", "C", "C", "C", "C", "C", "C", "C", "C", "C", "C", "C", "C", "C", "C", "C", "C", "C", "C", "C", "C", "C", "C", "C", "C", "C", "C", "C", "C", "C", "C", "C", "C", "C", "C", "C", "C", "C", "C", "C", "C", "C", "C", "C", "C", "C", "C", "C", "C", "C", "C", "C", "C", "C", "C", "C", "C", "C", "C", "C", "C", "C", "C", "C", "Ti", "Ni", "Ti", "Ti", "Ti", "Ti", "Ni", "Ni", "Ni", "Ni", "Ti", "Ti", "Ti", "Ti", "Ni", "Ni", "Ni", "Ni", "Ti", "Ti", "Ti", "Ti", "Ni", "Ni", "Ni", "Ni", "Ti", "Ti", "Ti", "Ti", "Ni", "Ni"], "cartesian_positions_angstrom": [[-2.028, 6.091, -13.273], [0.012, 2.899, -12.926], [3.463, 4.84, -12.77], [5.291, 1.647, -12.69], [0.177, 5.544, -12.484], [2.347, 1.729, -12.476], [-0.024, 0.673, -11.906], [-1.882, 4.026, -11.85], [1.676, 3.876, -11.471], [3.862, 0.78, -10.583], [-2.314, 5.934, -10.359], [2.232, 5.993, -10.272], [3.782, 3.287, -10.261], [-1.013, 2.322, -10.192], [1.57, 1.888, -10.178], [-0.082, 4.798, -10.168], [3.779, 5.089, -8.553], [6.296, 0.746, -8.473], [3.789, 0.732, -8.485], [5.054, 2.902, -8.473], [1.234, 5.087, -8.469], [2.498, 2.886, -8.469], [-1.241, 5.086, -8.472], [1.266, 0.746, -8.472], [0.005, 2.911, -8.426], [-2.51, 5.819, -8.026], [2.517, 5.819, -8.015], [3.779, 3.63, -8.014], [1.259, 3.637, -7.991], [5.036, 1.456, -7.973], [2.532, 1.443, -7.968], [-1.258, 3.639, -7.969], [-0.002, 5.828, -7.963], [0.002, 1.451, -7.969], [3.774, 3.633, -6.428], [2.516, 5.813, -6.429], [1.258, 3.628, -6.421], [-2.521, 5.812, -6.43], [5.032, 1.453, -6.415], [2.518, 1.445, -6.415], [-1.264, 3.631, -6.41], [-0.002, 5.813, -6.408], [0.0, 1.453, -6.409], [2.514, 4.36, -5.922], [7.551, -0.001, -5.92], [5.035, 4.359, -5.916], [1.256, 6.541, -5.908], [-0.003, 4.356, -5.908], [2.518, -0.006, -5.913], [3.774, 2.176, -5.91], [1.261, 2.174, -5.907], [6.292, 2.177, -5.906], [1.254, 2.179, -4.368], [2.517, 4.355, -4.371], [0.005, 4.359, -4.366], [7.554, -0.004, -4.368], [3.778, 2.183, -4.367], [-1.262, 2.175, -4.367], [2.514, -0.009, -4.37], [5.031, 4.361, -4.365], [5.034, 0.003, -4.362], [5.037, 2.904, -3.849], [3.77, 5.085, -3.852], [6.294, 0.724, -3.852], [-0.006, 2.904, -3.854], [-1.255, 5.081, -3.849], [1.261, 0.727, -3.853], [2.515, 2.9, -3.856], [1.262, 5.091, -3.856], [3.771, 0.728, -3.854], [5.036, 2.907, -2.313], [3.777, 5.088, -2.313], [6.294, 0.727, -2.313], [0.0, 2.907, -2.313], [-1.259, 5.088, -2.313], [1.259, 0.727, -2.313], [2.518, 2.907, -2.313], [1.259, 5.088, -2.313], [3.777, 0.727, -2.313], [-1.259, 3.634, -1.799], [-2.518, 5.814, -1.799], [0.0, 1.454, -1.799], [1.259, 3.634, -1.799], [0.0, 5.814, -1.799], [2.518, 1.454, -1.799], [3.777, 3.634, -1.799], [2.518, 5.814, -1.799], [5.036, 1.454, -1.799], [-1.259, 3.634, -0.257], [-2.518, 5.814, -0.257], [0.0, 1.454, -0.257], [1.259, 3.634, -0.257], [0.0, 5.814, -0.257], [2.518, 1.454, -0.257], [3.777, 3.634, -0.257], [2.518, 5.814, -0.257], [5.036, 1.454, -0.257], [0.0, 4.361, 0.257], [-1.259, 6.541, 0.257], [1.259, 2.18, 0.257], [2.518, 4.361, 0.257], [1.259, 6.541, 0.257], [3.777, 2.18, 0.257], [5.036, 4.361, 0.257], [0.0, 0.0, 0.257], [-1.259, 2.18, 0.257], [0.0, 4.361, 1.799], [-1.259, 6.541, 1.799], [1.259, 2.18, 1.799], [2.518, 4.361, 1.799], [1.259, 6.541, 1.799], [3.777, 2.18, 1.799], [5.036, 4.361, 1.799], [0.0, 0.0, 1.799], [-1.259, 2.18, 1.799], [1.259, 5.088, 2.313], [3.777, 0.727, 2.313], [2.518, 2.907, 2.313], [3.777, 5.088, 2.313], [6.294, 0.727, 2.313], [5.036, 2.907, 2.313], [-1.259, 5.088, 2.313], [1.259, 0.727, 2.313], [0.0, 2.907, 2.313], [1.257, 5.089, 3.856], [3.78, 0.728, 3.854], [2.515, 2.904, 3.85], [3.773, 5.094, 3.854], [6.29, 0.729, 3.853], [5.033, 2.909, 3.848], [-1.265, 5.089, 3.852], [1.252, 0.729, 3.854], [0.001, 2.911, 3.85], [5.037, 1.458, 4.367], [1.26, 3.632, 4.367], [2.517, 5.82, 4.364], [3.773, 3.636, 4.355], [-1.261, 3.633, 4.36], [-0.005, 1.456, 4.365], [-2.522, 5.821, 4.368], [-0.006, 5.816, 4.36], [2.516, 1.449, 4.36], [3.775, 3.64, 5.898], [-1.266, 3.634, 5.899], [2.514, 5.816, 5.907], [5.021, 1.46, 5.912], [0.002, 5.817, 5.906], [1.252, 3.634, 5.91], [-2.533, 5.826, 5.918], [-0.009, 1.466, 5.914], [2.512, 1.447, 5.913], [5.031, 4.373, 6.4], [2.513, 4.364, 6.408], [6.282, 2.184, 6.412], [-0.006, 4.363, 6.409], [1.262, 6.54, 6.412], [3.763, 2.188, 6.415], [1.257, 2.176, 6.418], [-1.262, 6.534, 6.424], [-3.792, 6.558, 6.429], [-2.518, 4.381, 7.958], [-1.265, 2.177, 7.978], [2.505, 4.363, 7.97], [1.257, 6.523, 7.973], [0.006, 4.356, 7.966], [3.776, 2.175, 7.984], [1.255, 2.18, 7.994], [-1.257, 6.538, 8.013], [3.767, 6.543, 8.026], [5.032, 2.927, 8.441], [-0.005, 2.906, 8.448], [2.516, 2.908, 8.449], [3.802, 0.723, 8.473], [-1.253, 5.069, 8.467], [3.766, 5.089, 8.472], [6.261, 0.73, 8.485], [1.254, 5.073, 8.484], [1.256, 0.724, 8.543], [3.774, 3.607, 10.133], [5.043, 1.021, 10.226], [-1.237, 3.452, 10.211], [1.255, 2.483, 10.248], [-1.021, 6.333, 10.278], [3.524, 6.418, 10.376], [1.211, 5.002, 10.616], [3.247, 1.822, 11.616], [-2.501, 5.121, 11.911], [-0.679, 1.74, 11.9], [4.87, 0.207, 12.492], [2.598, 4.036, 12.555], [-0.291, 4.118, 12.78], [1.448, 0.975, 12.816], [4.953, 2.892, 12.838], [3.269, 6.222, 13.339], [-0.739, 6.104, 14.194], [1.238, 2.93, 14.404], [6.468, 1.73, 14.579], [4.704, 4.677, 14.584], [3.427, 1.948, 14.78], [1.52, 5.27, 14.963], [-0.676, 3.964, 15.485], [1.087, 0.654, 15.337], [4.843, 0.659, 16.304], [3.014, 3.901, 16.364], [0.717, 2.593, 16.941], [-1.177, 5.908, 16.76], [5.2, 2.891, 17.154], [3.233, 6.374, 17.106], [1.067, 5.025, 17.484], [2.918, 1.668, 17.395]]}, "structure_relaxed_in_r2scan": {"lattice_angstrom": [[7.553, 0.0, 0.0], [-3.777, 6.541, 0.0], [-0.852, -1.158, 31.709]], "species": ["Ni", "Ni", "Ti", "Ti", "Ti", "Ti", "Ni", "Ni", "Ni", "Ni", "Ti", "Ti", "Ti", "Ti", "Ni", "Ni", "C", "C", "C", "C", "C", "C", "C", "C", "C", "C", "C", "C", "C", "C", "C", "C", "C", "C", "C", "C", "C", "C", "C", "C", "C", "C", "C", "C", "C", "C", "C", "C", "C", "C", "C", "C", "C", "C", "C", "C", "C", "C", "C", "C", "C", "C", "C", "C", "C", "C", "C", "C", "C", "C", "C", "C", "C", "C", "C", "C", "C", "C", "C", "C", "C", "C", "C", "C", "C", "C", "C", "C", "C", "C", "C", "C", "C", "C", "C", "C", "C", "C", "C", "C", "C", "C", "C", "C", "C", "C", "C", "C", "C", "C", "C", "C", "C", "C", "C", "C", "C", "C", "C", "C", "C", "C", "C", "C", "C", "C", "C", "C", "C", "C", "C", "C", "C", "C", "C", "C", "C", "C", "C", "C", "C", "C", "C", "C", "C", "C", "C", "C", "C", "C", "C", "C", "C", "C", "C", "C", "C", "C", "C", "C", "C", "C", "C", "C", "C", "C", "C", "C", "C", "C", "C", "C", "C", "C", "C", "C", "C", "C", "Ti", "Ni", "Ti", "Ti", "Ti", "Ti", "Ni", "Ni", "Ni", "Ni", "Ti", "Ti", "Ti", "Ti", "Ni", "Ni", "Ni", "Ni", "Ti", "Ti", "Ti", "Ti", "Ni", "Ni", "Ni", "Ni", "Ti", "Ti", "Ti", "Ti", "Ni", "Ni"], "cartesian_positions_angstrom": [[-1.979, 6.09, -13.269], [0.061, 2.899, -12.988], [3.507, 4.865, -12.744], [5.336, 1.653, -12.661], [0.188, 5.522, -12.467], [2.353, 1.709, -12.492], [-0.003, 0.681, -11.952], [-1.842, 4.009, -11.894], [1.684, 3.862, -11.496], [3.877, 0.777, -10.586], [-2.296, 5.939, -10.389], [2.232, 5.991, -10.282], [3.796, 3.278, -10.271], [-0.974, 2.32, -10.224], [1.621, 1.872, -10.186], [-0.059, 4.812, -10.166], [3.779, 5.085, -8.554], [6.297, 0.752, -8.48], [3.787, 0.731, -8.472], [5.064, 2.895, -8.479], [1.225, 5.077, -8.472], [2.49, 2.879, -8.473], [-1.227, 5.078, -8.467], [1.266, 0.755, -8.471], [0.002, 2.909, -8.438], [-2.514, 5.816, -8.039], [2.52, 5.817, -8.027], [3.781, 3.63, -8.027], [1.258, 3.633, -7.995], [5.037, 1.454, -7.977], [2.531, 1.446, -7.959], [-1.256, 3.64, -7.963], [0.002, 5.828, -7.957], [0.006, 1.45, -7.966], [3.773, 3.63, -6.435], [2.515, 5.812, -6.435], [1.259, 3.629, -6.422], [-2.518, 5.811, -6.438], [5.036, 1.452, -6.415], [2.521, 1.447, -6.408], [-1.261, 3.631, -6.409], [-0.0, 5.814, -6.408], [-0.002, 1.452, -6.41], [2.515, 4.358, -5.93], [7.552, -0.002, -5.928], [5.034, 4.359, -5.925], [1.257, 6.541, -5.913], [0.0, 4.357, -5.908], [2.517, -0.005, -5.914], [3.776, 2.176, -5.912], [1.26, 2.176, -5.909], [6.293, 2.178, -5.902], [1.259, 2.179, -4.366], [2.52, 4.36, -4.373], [0.003, 4.359, -4.365], [7.549, -0.007, -4.371], [3.777, 2.182, -4.365], [-1.262, 2.177, -4.362], [2.516, -0.004, -4.369], [5.029, 4.358, -4.369], [5.038, -0.002, -4.368], [5.033, 2.905, -3.854], [3.775, 5.085, -3.857], [6.293, 0.723, -3.854], [-0.002, 2.905, -3.853], [-1.262, 5.084, -3.857], [1.257, 0.722, -3.857], [2.518, 2.907, -3.857], [1.262, 5.088, -3.857], [3.777, 0.725, -3.857], [5.036, 2.907, -2.313], [3.777, 5.088, -2.313], [6.294, 0.727, -2.313], [0.0, 2.907, -2.313], [-1.259, 5.088, -2.313], [1.259, 0.727, -2.313], [2.518, 2.907, -2.313], [1.259, 5.088, -2.313], [3.777, 0.727, -2.313], [-1.259, 3.634, -1.799], [-2.518, 5.814, -1.799], [0.0, 1.454, -1.799], [1.259, 3.634, -1.799], [0.0, 5.814, -1.799], [2.518, 1.454, -1.799], [3.777, 3.634, -1.799], [2.518, 5.814, -1.799], [5.036, 1.454, -1.799], [-1.259, 3.634, -0.257], [-2.518, 5.814, -0.257], [0.0, 1.454, -0.257], [1.259, 3.634, -0.257], [0.0, 5.814, -0.257], [2.518, 1.454, -0.257], [3.777, 3.634, -0.257], [2.518, 5.814, -0.257], [5.036, 1.454, -0.257], [0.0, 4.361, 0.257], [-1.259, 6.541, 0.257], [1.259, 2.18, 0.257], [2.518, 4.361, 0.257], [1.259, 6.541, 0.257], [3.777, 2.18, 0.257], [5.036, 4.361, 0.257], [0.0, 0.0, 0.257], [-1.259, 2.18, 0.257], [0.0, 4.361, 1.799], [-1.259, 6.541, 1.799], [1.259, 2.18, 1.799], [2.518, 4.361, 1.799], [1.259, 6.541, 1.799], [3.777, 2.18, 1.799], [5.036, 4.361, 1.799], [0.0, 0.0, 1.799], [-1.259, 2.18, 1.799], [1.259, 5.088, 2.313], [3.777, 0.727, 2.313], [2.518, 2.907, 2.313], [3.777, 5.088, 2.313], [6.294, 0.727, 2.313], [5.036, 2.907, 2.313], [-1.259, 5.088, 2.313], [1.259, 0.727, 2.313], [0.0, 2.907, 2.313], [1.257, 5.086, 3.857], [3.774, 0.726, 3.857], [2.516, 2.905, 3.855], [3.775, 5.089, 3.855], [6.293, 0.727, 3.858], [5.033, 2.909, 3.853], [-1.262, 5.091, 3.856], [1.257, 0.728, 3.857], [-0.001, 2.908, 3.856], [5.032, 1.456, 4.368], [1.259, 3.63, 4.367], [2.518, 5.814, 4.367], [3.773, 3.635, 4.364], [-1.26, 3.636, 4.363], [-0.0, 1.454, 4.371], [-2.521, 5.82, 4.37], [-0.004, 5.814, 4.369], [2.514, 1.453, 4.372], [3.774, 3.637, 5.907], [-1.261, 3.638, 5.905], [2.516, 5.814, 5.914], [5.032, 1.454, 5.915], [0.002, 5.81, 5.916], [1.26, 3.632, 5.913], [-2.523, 5.821, 5.924], [-0.008, 1.454, 5.926], [2.515, 1.448, 5.927], [5.032, 4.369, 6.404], [2.515, 4.363, 6.414], [6.287, 2.187, 6.42], [0.002, 4.356, 6.416], [1.259, 6.536, 6.415], [3.773, 2.184, 6.419], [1.254, 2.175, 6.426], [-1.256, 6.537, 6.437], [-3.784, 6.546, 6.437], [-2.52, 4.378, 7.956], [-1.259, 2.172, 7.987], [2.506, 4.36, 7.975], [1.26, 6.521, 7.967], [0.006, 4.36, 7.976], [3.776, 2.173, 7.987], [1.257, 2.165, 8.002], [-1.252, 6.536, 8.028], [3.769, 6.535, 8.034], [5.038, 2.932, 8.44], [-0.005, 2.91, 8.459], [2.515, 2.908, 8.455], [3.816, 0.732, 8.481], [-1.258, 5.064, 8.477], [3.769, 5.071, 8.482], [6.259, 0.733, 8.486], [1.256, 5.074, 8.489], [1.257, 0.714, 8.552], [3.769, 3.498, 10.137], [5.058, 0.97, 10.225], [-1.25, 3.44, 10.216], [1.251, 2.446, 10.256], [-0.959, 6.304, 10.334], [3.516, 6.334, 10.397], [1.228, 4.975, 10.602], [3.269, 1.79, 11.762], [-2.43, 5.139, 12.028], [-0.702, 1.731, 11.888], [4.932, 0.165, 12.478], [2.696, 4.077, 12.563], [-0.216, 4.06, 12.738], [1.385, 1.056, 12.828], [4.99, 2.869, 12.935], [3.293, 6.243, 13.387], [-0.782, 6.091, 14.033], [1.342, 2.99, 14.426], [6.51, 1.73, 14.618], [4.695, 4.698, 14.638], [3.475, 1.889, 14.839], [1.503, 5.321, 15.01], [-0.66, 3.99, 15.407], [1.144, 0.699, 15.344], [4.961, 0.733, 16.416], [3.031, 3.903, 16.376], [0.764, 2.662, 16.932], [-1.072, 5.958, 16.71], [5.244, 2.978, 17.167], [3.332, 6.361, 17.081], [1.129, 5.081, 17.545], [2.975, 1.688, 17.47]]}}, {"contact_face": "(010)", "contact_strains_percent": [2.9, -1.9], "area_angstrom2": 54.9, "formula": "C181Ni32Ti32", "electron_barrier_eV": 3.95, "hole_barrier_eV": 1.35, "interface_energy_J_per_m2": 2.58, "k_mesh": [6, 4, 1], "largest_force_eV_per_angstrom": 0.227, "relaxation_settled": true, "thickest_mixed_layer_angstrom": 0.0, "contact_atoms": 64, "contact_atoms_over_3.6_angstrom_from_the_semiconductors": 45, "structure_from_the_learned_potential": {"lattice_angstrom": [[-5.035, 0.0, 0.0], [-1.259, -10.902, 0.0], [1.289, 2.68, 34.451]], "species": ["Ti", "Ni", "Ti", "Ni", "Ti", "Ni", "Ni", "Ti", "Ni", "Ni", "Ni", "Ti", "Ti", "Ti", "Ti", "Ni", "C", "C", "C", "C", "C", "C", "C", "C", "C", "C", "C", "C", "C", "C", "C", "C", "C", "C", "C", "C", "C", "C", "C", "C", "C", "C", "C", "C", "C", "C", "C", "C", "C", "C", "C", "C", "C", "C", "C", "C", "C", "C", "C", "C", "C", "C", "C", "C", "C", "C", "C", "C", "C", "C", "C", "C", "C", "C", "C", "C", "C", "C", "C", "C", "C", "C", "C", "C", "C", "C", "C", "C", "C", "C", "C", "C", "C", "C", "C", "C", "C", "C", "C", "C", "C", "C", "C", "C", "C", "C", "C", "C", "C", "C", "C", "C", "C", "C", "C", "C", "C", "C", "C", "C", "C", "C", "C", "C", "C", "C", "C", "C", "C", "C", "C", "C", "C", "C", "C", "C", "C", "C", "C", "C", "C", "C", "C", "C", "C", "C", "C", "C", "C", "C", "C", "C", "C", "C", "C", "C", "C", "C", "C", "C", "C", "C", "C", "C", "C", "C", "C", "C", "C", "C", "C", "C", "C", "C", "C", "C", "C", "C", "C", "C", "C", "C", "C", "C", "C", "C", "C", "C", "C", "C", "C", "C", "C", "C", "C", "C", "C", "Ni", "Ni", "Ti", "Ti", "Ti", "Ti", "Ni", "Ni", "Ni", "Ni", "Ni", "Ti", "Ti", "Ni", "Ti", "Ti", "Ni", "Ni", "Ni", "Ni", "Ti", "Ti", "Ti", "Ti", "Ni", "Ni", "Ni", "Ni", "Ti", "Ti", "Ti", "Ti", "Ni", "Ni", "Ni", "Ni", "Ti", "Ti", "Ti", "Ti", "Ni", "Ni", "Ni", "Ni", "Ti", "Ti", "Ti", "Ti"], "cartesian_positions_angstrom": [[-4.954, -8.39, -12.6], [-3.166, -6.405, -12.373], [-1.708, -2.858, -12.316], [-4.244, -3.485, -12.269], [-2.551, -0.151, -12.236], [-5.055, -0.844, -12.22], [-2.413, -8.92, -12.256], [-5.7, -5.639, -12.169], [-4.458, -7.478, -10.535], [-0.894, -3.858, -10.39], [-1.481, -1.343, -10.263], [-3.432, -4.878, -10.286], [-1.186, -9.927, -10.296], [-3.914, -2.06, -10.236], [-2.112, -7.247, -10.23], [-3.683, -9.76, -10.193], [-5.328, -5.808, -10.051], [-5.089, -5.82, -8.518], [-3.766, -7.983, -8.506], [-2.508, -1.474, -8.48], [-5.056, -1.456, -8.481], [-5.005, -10.184, -8.482], [-3.769, -3.618, -8.472], [-1.279, -3.656, -8.457], [-2.533, -5.829, -8.467], [-2.522, -10.172, -8.468], [-1.238, -8.028, -8.461], [-3.769, -0.733, -8.012], [-5.052, -2.92, -7.994], [-3.796, -5.091, -7.999], [-3.775, -9.438, -7.989], [-1.259, -0.729, -7.994], [-5.029, -7.282, -7.992], [-2.519, -7.275, -7.984], [-1.247, -9.454, -7.987], [-2.513, -2.912, -7.965], [-1.288, -5.095, -7.957], [-3.782, -0.74, -6.422], [-3.773, -9.45, -6.424], [-5.031, -7.272, -6.427], [-2.514, -2.923, -6.404], [-1.256, -0.737, -6.422], [-5.032, -2.925, -6.421], [-2.513, -7.275, -6.414], [-1.26, -9.46, -6.417], [-3.786, -5.089, -6.424], [-1.257, -5.095, -6.411], [-3.774, -10.915, -5.916], [-5.036, -8.728, -5.917], [-2.52, -4.377, -5.904], [-1.253, -6.55, -5.906], [-3.778, -6.546, -5.921], [-5.034, -0.003, -5.916], [-5.036, -4.371, -5.906], [-1.25, -2.192, -5.907], [-3.777, -2.194, -5.916], [-2.517, -8.726, -5.909], [-5.04, -8.721, -4.373], [-2.518, -0.0, -4.37], [-1.258, -6.543, -4.37], [-2.518, -4.368, -4.365], [-5.038, -4.365, -4.367], [-3.778, -6.546, -4.375], [-3.773, -2.188, -4.373], [-1.257, -2.184, -4.365], [-1.252, -10.912, -4.37], [-2.516, -8.731, -4.366], [-5.03, -1.463, -3.855], [-2.517, -1.457, -3.857], [-5.035, -10.174, -3.856], [-1.262, -7.994, -3.858], [-2.512, -10.184, -3.855], [-3.778, -8.002, -3.859], [-5.036, -5.82, -3.854], [-2.519, -5.823, -3.854], [-3.777, -3.642, -3.856], [-1.26, -3.637, -3.855], [-5.036, -1.454, -2.313], [-2.518, -1.454, -2.313], [-5.036, -10.175, -2.313], [-1.259, -7.995, -2.313], [-2.518, -10.175, -2.313], [-3.777, -7.995, -2.313], [-5.036, -5.814, -2.313], [-2.518, -5.814, -2.313], [-3.777, -3.634, -2.313], [-1.259, -3.634, -2.313], [-3.777, -0.727, -1.799], [-1.259, -0.727, -1.799], [-3.777, -9.448, -1.799], [-5.036, -7.268, -1.799], [-1.259, -9.448, -1.799], [-2.518, -7.268, -1.799], [-3.777, -5.088, -1.799], [-1.259, -5.088, -1.799], [-2.518, -2.907, -1.799], [-5.036, -2.907, -1.799], [-3.777, -0.727, -0.257], [-1.259, -0.727, -0.257], [-3.777, -9.448, -0.257], [-5.036, -7.268, -0.257], [-1.259, -9.448, -0.257], [-2.518, -7.268, -0.257], [-3.777, -5.088, -0.257], [-1.259, -5.088, -0.257], [-2.518, -2.907, -0.257], [-5.036, -2.907, -0.257], [-3.777, -10.902, 0.257], [-1.259, -10.902, 0.257], [-2.518, -8.722, 0.257], [-3.777, -6.541, 0.257], [-5.036, -8.722, 0.257], [-1.259, -6.541, 0.257], [-2.518, -4.361, 0.257], [-5.036, -4.361, 0.257], [-1.259, -2.18, 0.257], [-3.777, -2.18, 0.257], [-3.777, -10.902, 1.799], [-1.259, -10.902, 1.799], [-2.518, -8.722, 1.799], [-3.777, -6.541, 1.799], [-5.036, -8.722, 1.799], [-1.259, -6.541, 1.799], [-2.518, -4.361, 1.799], [-5.036, -4.361, 1.799], [-1.259, -2.18, 1.799], [-3.777, -2.18, 1.799], [-2.518, -10.175, 2.313], [-5.036, -10.175, 2.313], [-1.259, -7.995, 2.313], [-2.518, -5.814, 2.313], [-3.777, -7.995, 2.313], [-5.036, -5.814, 2.313], [-1.259, -3.634, 2.313], [-3.777, -3.634, 2.313], [-5.036, -1.454, 2.313], [-2.518, -1.454, 2.313], [-2.526, -10.179, 3.849], [-5.038, -10.174, 3.858], [-1.264, -7.991, 3.856], [-2.511, -5.815, 3.858], [-3.778, -8.001, 3.857], [-5.031, -5.809, 3.85], [-1.256, -3.628, 3.857], [-3.774, -3.638, 3.856], [-5.034, -1.454, 3.862], [-2.524, -1.449, 3.854], [-5.029, -2.908, 4.362], [-2.519, -2.903, 4.373], [-3.778, -9.452, 4.371], [-3.773, -5.092, 4.364], [-1.262, -0.729, 4.371], [-5.034, -7.264, 4.358], [-3.779, -0.725, 4.37], [-1.251, -5.084, 4.366], [-2.526, -7.27, 4.37], [-1.27, -9.448, 4.368], [-5.031, -2.907, 5.903], [-2.51, -2.902, 5.916], [-3.782, -9.453, 5.91], [-1.259, -5.089, 5.908], [-1.269, -0.726, 5.917], [-2.522, -7.27, 5.915], [-3.774, -5.082, 5.906], [-1.27, -9.451, 5.911], [-5.046, -7.273, 5.903], [-3.773, -0.726, 5.913], [-2.528, -8.723, 6.424], [-5.035, -4.359, 6.421], [-1.26, -6.542, 6.415], [-5.042, -8.73, 6.407], [-0.004, -0.005, 6.416], [-1.252, -2.178, 6.412], [-3.774, -2.186, 6.421], [-2.509, -4.357, 6.416], [-2.521, 0.004, 6.438], [-3.784, -6.535, 6.421], [-1.259, -6.548, 7.971], [-5.046, -8.73, 7.966], [-1.256, -2.172, 7.976], [-2.523, -8.736, 7.996], [-0.005, 0.01, 7.986], [-5.029, -4.365, 8.003], [-2.493, -4.359, 7.991], [-3.766, -2.174, 8.005], [-3.771, -6.555, 8.008], [-2.524, 0.009, 8.025], [-1.261, -8.001, 8.455], [-2.492, -5.818, 8.464], [-3.75, -3.655, 8.475], [-5.044, -1.459, 8.471], [-5.046, -5.822, 8.468], [-5.05, -10.17, 8.482], [-1.239, -3.615, 8.476], [-2.506, -1.444, 8.478], [-3.795, -7.999, 8.487], [-2.526, -10.169, 8.501], [-5.032, -8.761, 10.136], [-1.164, -6.265, 10.179], [-0.082, -0.108, 10.221], [-4.659, -2.867, 10.265], [-2.534, -8.556, 10.267], [-3.717, -5.848, 10.281], [-2.016, -3.686, 10.33], [-2.699, -1.13, 10.423], [-3.55, -4.141, 12.21], [-2.518, -6.917, 12.223], [-1.454, -9.577, 12.232], [-1.028, -4.862, 12.213], [-4.0, -10.266, 12.248], [-4.36, -1.388, 12.275], [-1.869, -2.138, 12.323], [-5.042, -7.54, 12.312], [-5.059, -9.1, 14.236], [-1.061, -6.321, 14.238], [-2.883, -0.85, 14.236], [-1.985, -3.703, 14.236], [-2.564, -8.393, 14.254], [-3.584, -5.681, 14.208], [-0.368, -0.209, 14.224], [-4.494, -2.954, 14.239], [-1.538, -9.62, 16.207], [-2.54, -6.842, 16.218], [-4.397, -1.394, 16.198], [-3.474, -4.174, 16.22], [-4.056, -10.275, 16.231], [-5.03, -7.551, 16.189], [-1.886, -2.1, 16.161], [-0.953, -4.83, 16.265], [-5.107, -9.085, 18.192], [-1.001, -6.424, 18.181], [-2.891, -0.913, 18.197], [-1.99, -3.534, 18.183], [-2.602, -8.424, 18.151], [-3.528, -5.663, 18.257], [-0.39, -0.23, 18.208], [-4.511, -2.919, 18.155], [-1.542, -9.593, 20.187], [-2.483, -7.001, 20.138], [-4.394, -1.413, 20.193], [-3.513, -3.999, 20.133], [-4.056, -10.259, 20.178], [-5.053, -7.591, 20.189], [-1.858, -2.076, 20.252], [-0.975, -4.83, 20.082]]}, "structure_relaxed_in_r2scan": {"lattice_angstrom": [[-5.035, 0.0, 0.0], [-1.259, -10.902, 0.0], [1.244, 2.587, 34.432]], "species": ["Ti", "Ni", "Ti", "Ni", "Ti", "Ni", "Ni", "Ti", "Ni", "Ni", "Ni", "Ti", "Ti", "Ti", "Ti", "Ni", "C", "C", "C", "C", "C", "C", "C", "C", "C", "C", "C", "C", "C", "C", "C", "C", "C", "C", "C", "C", "C", "C", "C", "C", "C", "C", "C", "C", "C", "C", "C", "C", "C", "C", "C", "C", "C", "C", "C", "C", "C", "C", "C", "C", "C", "C", "C", "C", "C", "C", "C", "C", "C", "C", "C", "C", "C", "C", "C", "C", "C", "C", "C", "C", "C", "C", "C", "C", "C", "C", "C", "C", "C", "C", "C", "C", "C", "C", "C", "C", "C", "C", "C", "C", "C", "C", "C", "C", "C", "C", "C", "C", "C", "C", "C", "C", "C", "C", "C", "C", "C", "C", "C", "C", "C", "C", "C", "C", "C", "C", "C", "C", "C", "C", "C", "C", "C", "C", "C", "C", "C", "C", "C", "C", "C", "C", "C", "C", "C", "C", "C", "C", "C", "C", "C", "C", "C", "C", "C", "C", "C", "C", "C", "C", "C", "C", "C", "C", "C", "C", "C", "C", "C", "C", "C", "C", "C", "C", "C", "C", "C", "C", "C", "C", "C", "C", "C", "C", "C", "C", "C", "C", "C", "C", "C", "C", "C", "C", "C", "C", "C", "Ni", "Ni", "Ti", "Ti", "Ti", "Ti", "Ni", "Ni", "Ni", "Ni", "Ni", "Ti", "Ti", "Ni", "Ti", "Ti", "Ni", "Ni", "Ni", "Ni", "Ti", "Ti", "Ti", "Ti", "Ni", "Ni", "Ni", "Ni", "Ti", "Ti", "Ti", "Ti", "Ni", "Ni", "Ni", "Ni", "Ti", "Ti", "Ti", "Ti", "Ni", "Ni", "Ni", "Ni", "Ti", "Ti", "Ti", "Ti"], "cartesian_positions_angstrom": [[-4.905, -8.33, -12.624], [-3.104, -6.364, -12.37], [-1.653, -2.776, -12.297], [-4.177, -3.384, -12.244], [-2.49, -0.055, -12.259], [-5.001, -0.722, -12.22], [-2.339, -8.87, -12.27], [-5.6, -5.578, -12.12], [-4.392, -7.438, -10.55], [-0.759, -3.783, -10.352], [-1.414, -1.288, -10.278], [-3.338, -4.765, -10.387], [-1.183, -9.87, -10.353], [-3.881, -1.88, -10.247], [-2.08, -7.186, -10.197], [-3.666, -9.72, -10.224], [-5.241, -5.785, -10.039], [-5.091, -5.819, -8.499], [-3.775, -7.977, -8.494], [-2.504, -1.469, -8.479], [-5.071, -1.454, -8.478], [-5.002, -10.185, -8.498], [-3.786, -3.612, -8.495], [-1.28, -3.65, -8.456], [-2.525, -5.817, -8.474], [-2.528, -10.174, -8.478], [-1.243, -8.037, -8.459], [-3.778, -0.727, -8.018], [-5.054, -2.91, -7.984], [-3.8, -5.089, -8.006], [-3.771, -9.434, -7.977], [-1.273, -0.72, -7.976], [-5.042, -7.281, -7.985], [-2.529, -7.276, -7.98], [-1.253, -9.461, -7.995], [-2.52, -2.912, -7.985], [-1.284, -5.085, -7.955], [-3.776, -0.746, -6.431], [-3.778, -9.448, -6.416], [-5.036, -7.27, -6.424], [-2.52, -2.914, -6.419], [-1.264, -0.735, -6.418], [-5.04, -2.911, -6.42], [-2.511, -7.272, -6.415], [-1.251, -9.471, -6.419], [-3.784, -5.085, -6.43], [-1.265, -5.092, -6.415], [-3.78, -10.908, -5.922], [-5.036, -8.725, -5.918], [-2.522, -4.366, -5.911], [-1.257, -6.542, -5.908], [-3.78, -6.543, -5.92], [-5.035, -0.016, -5.917], [-5.041, -4.364, -5.911], [-1.262, -2.188, -5.908], [-3.778, -2.192, -5.913], [-2.514, -8.732, -5.916], [-5.039, -8.725, -4.371], [-2.522, -0.005, -4.373], [-1.259, -6.545, -4.364], [-2.52, -4.369, -4.366], [-5.037, -4.364, -4.367], [-3.776, -6.544, -4.37], [-3.778, -2.184, -4.366], [-1.26, -2.183, -4.364], [-1.26, -10.906, -4.368], [-2.516, -8.724, -4.367], [-5.035, -1.457, -3.854], [-2.52, -1.458, -3.854], [-5.036, -10.178, -3.854], [-1.26, -7.999, -3.852], [-2.522, -10.177, -3.858], [-3.778, -7.998, -3.86], [-5.033, -5.818, -3.856], [-2.521, -5.822, -3.852], [-3.777, -3.639, -3.855], [-1.26, -3.637, -3.855], [-5.036, -1.454, -2.313], [-2.518, -1.454, -2.313], [-5.036, -10.175, -2.313], [-1.259, -7.995, -2.313], [-2.518, -10.175, -2.313], [-3.777, -7.995, -2.313], [-5.036, -5.814, -2.313], [-2.518, -5.814, -2.313], [-3.777, -3.634, -2.313], [-1.259, -3.634, -2.313], [-3.777, -0.727, -1.799], [-1.259, -0.727, -1.799], [-3.777, -9.448, -1.799], [-5.036, -7.268, -1.799], [-1.259, -9.448, -1.799], [-2.518, -7.268, -1.799], [-3.777, -5.088, -1.799], [-1.259, -5.088, -1.799], [-2.518, -2.907, -1.799], [-5.036, -2.907, -1.799], [-3.777, -0.727, -0.257], [-1.259, -0.727, -0.257], [-3.777, -9.448, -0.257], [-5.036, -7.268, -0.257], [-1.259, -9.448, -0.257], [-2.518, -7.268, -0.257], [-3.777, -5.088, -0.257], [-1.259, -5.088, -0.257], [-2.518, -2.907, -0.257], [-5.036, -2.907, -0.257], [-3.777, -10.902, 0.257], [-1.259, -10.902, 0.257], [-2.518, -8.722, 0.257], [-3.777, -6.541, 0.257], [-5.036, -8.722, 0.257], [-1.259, -6.541, 0.257], [-2.518, -4.361, 0.257], [-5.036, -4.361, 0.257], [-1.259, -2.18, 0.257], [-3.777, -2.18, 0.257], [-3.777, -10.902, 1.799], [-1.259, -10.902, 1.799], [-2.518, -8.722, 1.799], [-3.777, -6.541, 1.799], [-5.036, -8.722, 1.799], [-1.259, -6.541, 1.799], [-2.518, -4.361, 1.799], [-5.036, -4.361, 1.799], [-1.259, -2.18, 1.799], [-3.777, -2.18, 1.799], [-2.518, -10.175, 2.313], [-5.036, -10.175, 2.313], [-1.259, -7.995, 2.313], [-2.518, -5.814, 2.313], [-3.777, -7.995, 2.313], [-5.036, -5.814, 2.313], [-1.259, -3.634, 2.313], [-3.777, -3.634, 2.313], [-5.036, -1.454, 2.313], [-2.518, -1.454, 2.313], [-2.518, -10.176, 3.854], [-5.034, -10.175, 3.856], [-1.26, -7.991, 3.856], [-2.518, -5.815, 3.858], [-3.78, -7.994, 3.853], [-5.038, -5.813, 3.852], [-1.258, -3.633, 3.854], [-3.776, -3.633, 3.854], [-5.033, -1.453, 3.857], [-2.516, -1.456, 3.856], [-5.034, -2.907, 4.367], [-2.519, -2.909, 4.368], [-3.774, -9.448, 4.366], [-3.778, -5.087, 4.37], [-1.258, -0.726, 4.367], [-5.035, -7.264, 4.366], [-3.774, -0.726, 4.368], [-1.257, -5.086, 4.371], [-2.522, -7.269, 4.368], [-1.261, -9.448, 4.362], [-5.039, -2.908, 5.915], [-2.517, -2.907, 5.912], [-3.778, -9.447, 5.912], [-1.252, -5.085, 5.916], [-1.264, -0.725, 5.918], [-2.517, -7.264, 5.918], [-3.772, -5.084, 5.924], [-1.261, -9.449, 5.913], [-5.036, -7.266, 5.909], [-3.776, -0.728, 5.92], [-2.523, -8.715, 6.42], [-5.032, -4.357, 6.431], [-1.254, -6.54, 6.414], [-5.036, -8.72, 6.41], [-0.002, -0.004, 6.422], [-1.264, -2.178, 6.421], [-3.779, -2.189, 6.42], [-2.505, -4.36, 6.423], [-2.521, 0.007, 6.431], [-3.779, -6.538, 6.427], [-1.252, -6.553, 7.967], [-5.044, -8.728, 7.96], [-1.268, -2.171, 7.982], [-2.513, -8.729, 7.995], [-0.0, 0.001, 7.991], [-5.025, -4.364, 8.015], [-2.484, -4.369, 7.984], [-3.765, -2.178, 7.988], [-3.776, -6.551, 8.013], [-2.52, 0.01, 8.015], [-1.248, -8.0, 8.471], [-2.49, -5.821, 8.478], [-3.732, -3.661, 8.48], [-5.046, -1.474, 8.471], [-5.051, -5.816, 8.491], [-5.045, -10.17, 8.479], [-1.242, -3.613, 8.482], [-2.521, -1.444, 8.473], [-3.797, -8.001, 8.491], [-2.518, -10.166, 8.497], [-5.021, -8.767, 10.182], [-1.138, -6.276, 10.228], [-0.058, -0.119, 10.227], [-4.645, -2.877, 10.225], [-2.533, -8.542, 10.285], [-3.676, -5.83, 10.335], [-2.073, -3.652, 10.315], [-2.716, -1.081, 10.414], [-3.591, -4.096, 12.194], [-2.55, -6.924, 12.211], [-1.46, -9.569, 12.212], [-1.063, -4.85, 12.206], [-3.986, -10.259, 12.226], [-4.345, -1.391, 12.275], [-1.83, -2.104, 12.271], [-5.069, -7.538, 12.294], [-5.047, -9.097, 14.23], [-1.047, -6.324, 14.21], [-2.834, -0.88, 14.226], [-1.987, -3.667, 14.217], [-2.546, -8.396, 14.247], [-3.558, -5.67, 14.185], [-0.316, -0.212, 14.217], [-4.489, -2.951, 14.231], [-1.556, -9.615, 16.198], [-2.551, -6.842, 16.196], [-4.402, -1.4, 16.189], [-3.492, -4.169, 16.209], [-4.07, -10.279, 16.206], [-5.043, -7.543, 16.178], [-1.896, -2.101, 16.177], [-0.98, -4.824, 16.238], [-5.078, -9.1, 18.171], [-0.998, -6.406, 18.165], [-2.868, -0.912, 18.194], [-1.969, -3.553, 18.18], [-2.572, -8.422, 18.13], [-3.524, -5.671, 18.229], [-0.358, -0.235, 18.207], [-4.472, -2.92, 18.151], [-1.539, -9.603, 20.182], [-2.49, -6.987, 20.115], [-4.398, -1.412, 20.197], [-3.514, -4.019, 20.13], [-4.071, -10.265, 20.166], [-5.076, -7.597, 20.13], [-1.867, -2.084, 20.265], [-0.985, -4.824, 20.062]]}}, {"contact_face": "(101)", "contact_strains_percent": [2.2, -5.0], "area_angstrom2": 49.4, "formula": "C181Ni23Ti24", "electron_barrier_eV": 3.9, "hole_barrier_eV": 1.4, "interface_energy_J_per_m2": 2.69, "rough_electron_barriers_at_the_semiconductors_upper_and_lower_faces_from_the_field_in_its_middle_eV": [3.97, 3.83], "k_mesh": [4, 4, 1], "largest_force_eV_per_angstrom": 0.219, "relaxation_settled": true, "thickest_mixed_layer_angstrom": 0.2, "contact_atoms": 47, "contact_atoms_over_3.6_angstrom_from_the_semiconductors": 28, "structure_from_the_learned_potential": {"lattice_angstrom": [[7.553, 0.0, 0.0], [-3.777, 6.541, 0.0], [-4.047, 1.368, 33.691]], "species": ["Ni", "Ni", "Ti", "Ti", "Ti", "Ti", "Ni", "Ni", "Ni", "Ni", "Ti", "Ti", "Ti", "C", "Ti", "Ni", "C", "C", "C", "C", "C", "C", "C", "C", "C", "C", "C", "C", "C", "C", "C", "C", "C", "C", "C", "C", "C", "C", "C", "C", "C", "C", "C", "C", "C", "C", "C", "C", "C", "C", "C", "C", "C", "C", "C", "C", "C", "C", "C", "C", "C", "C", "C", "C", "C", "C", "C", "C", "C", "C", "C", "C", "C", "C", "C", "C", "C", "C", "C", "C", "C", "C", "C", "C", "C", "C", "C", "C", "C", "C", "C", "C", "C", "C", "C", "C", "C", "C", "C", "C", "C", "C", "C", "C", "C", "C", "C", "C", "C", "C", "C", "C", "C", "C", "C", "C", "C", "C", "C", "C", "C", "C", "C", "C", "C", "C", "C", "C", "C", "C", "C", "C", "C", "C", "C", "C", "C", "C", "C", "C", "C", "C", "C", "C", "C", "C", "C", "C", "C", "C", "C", "C", "C", "C", "C", "C", "C", "C", "C", "C", "C", "C", "C", "C", "C", "C", "C", "C", "C", "C", "C", "C", "C", "C", "C", "C", "C", "C", "C", "C", "C", "C", "C", "C", "C", "C", "C", "C", "C", "C", "C", "C", "C", "C", "C", "C", "Ni", "Ti", "Ti", "Ti", "Ti", "Ni", "Ni", "Ni", "Ni", "Ni", "Ti", "Ti", "Ti", "Ti", "Ni", "Ni", "Ni", "Ni", "Ti", "Ti", "Ti", "Ti", "Ni", "Ni", "Ni", "Ni", "Ti", "Ti", "Ti", "Ti", "Ni", "Ni"], "cartesian_positions_angstrom": [[5.392, 0.941, -15.199], [3.333, 4.091, -14.988], [-0.043, 2.297, -14.681], [-1.854, 5.281, -14.628], [1.166, 5.179, -14.349], [3.177, 1.569, -14.298], [3.551, 6.421, -14.128], [5.089, 2.95, -13.7], [1.818, 3.113, -13.038], [-0.576, 6.299, -12.651], [5.794, 0.906, -12.419], [3.807, 4.693, -12.337], [1.237, 0.918, -12.272], [3.685, 2.103, -12.234], [-0.757, 3.595, -12.206], [1.321, 5.116, -11.902], [3.759, 2.168, -10.629], [3.776, 6.54, -10.576], [-1.247, 6.537, -10.557], [6.288, 2.182, -10.546], [-2.493, 4.35, -10.552], [1.253, 2.183, -10.516], [2.518, 4.363, -10.485], [1.261, 6.53, -10.483], [0.035, 4.384, -10.434], [5.029, 2.903, -10.063], [2.51, 2.9, -10.063], [6.302, 0.726, -10.052], [3.794, 5.09, -10.05], [3.773, 0.721, -10.056], [-1.254, 5.099, -10.04], [1.263, 0.721, -10.039], [0.014, 2.899, -10.028], [1.276, 5.091, -9.928], [5.03, 2.901, -8.491], [2.528, 2.9, -8.488], [3.779, 0.732, -8.484], [6.303, 0.731, -8.472], [3.79, 5.09, -8.474], [1.26, 0.722, -8.469], [-1.261, 5.09, -8.47], [-0.002, 2.904, -8.461], [1.274, 5.09, -8.422], [3.781, 3.632, -7.971], [-1.261, 3.633, -7.967], [2.523, 1.453, -7.968], [5.038, 1.454, -7.967], [0.001, 1.452, -7.96], [2.533, 5.821, -7.952], [-2.512, 5.812, -7.959], [1.268, 3.624, -7.957], [-0.001, 5.817, -7.954], [3.776, 3.631, -6.422], [-1.263, 3.637, -6.423], [2.518, 1.456, -6.422], [5.036, 1.454, -6.419], [2.524, 5.82, -6.412], [1.263, 3.631, -6.418], [-0.0, 1.452, -6.414], [-2.515, 5.815, -6.417], [-0.003, 5.819, -6.415], [5.033, 4.361, -5.909], [-0.002, 4.36, -5.91], [2.522, 4.361, -5.903], [3.776, 2.179, -5.904], [5.035, 0.002, -5.904], [7.559, -0.001, -5.9], [1.26, 2.18, -5.904], [-1.259, 2.185, -5.908], [2.516, 0.004, -5.904], [-2.516, 4.357, -4.367], [-0.002, 4.363, -4.368], [2.523, 4.364, -4.362], [3.779, 2.179, -4.362], [5.039, -0.001, -4.364], [0.002, 0.001, -4.361], [2.521, 0.003, -4.366], [1.263, 2.178, -4.364], [6.298, 2.182, -4.366], [5.038, 2.905, -3.851], [3.784, 5.089, -3.851], [6.296, 0.728, -3.85], [0.005, 2.909, -3.85], [-1.261, 5.091, -3.85], [1.261, 0.724, -3.848], [2.52, 2.91, -3.852], [1.261, 5.085, -3.851], [3.781, 0.726, -3.851], [5.036, 2.907, -2.313], [3.777, 5.088, -2.313], [6.294, 0.727, -2.313], [0.0, 2.907, -2.313], [-1.259, 5.088, -2.313], [1.259, 0.727, -2.313], [2.518, 2.907, -2.313], [1.259, 5.088, -2.313], [3.777, 0.727, -2.313], [-1.259, 3.634, -1.799], [-2.518, 5.814, -1.799], [0.0, 1.454, -1.799], [1.259, 3.634, -1.799], [0.0, 5.814, -1.799], [2.518, 1.454, -1.799], [3.777, 3.634, -1.799], [2.518, 5.814, -1.799], [5.036, 1.454, -1.799], [-1.259, 3.634, -0.257], [-2.518, 5.814, -0.257], [0.0, 1.454, -0.257], [1.259, 3.634, -0.257], [0.0, 5.814, -0.257], [2.518, 1.454, -0.257], [3.777, 3.634, -0.257], [2.518, 5.814, -0.257], [5.036, 1.454, -0.257], [0.0, 4.361, 0.257], [-1.259, 6.541, 0.257], [1.259, 2.18, 0.257], [2.518, 4.361, 0.257], [1.259, 6.541, 0.257], [3.777, 2.18, 0.257], [5.036, 4.361, 0.257], [0.0, 0.0, 0.257], [-1.259, 2.18, 0.257], [0.0, 4.361, 1.799], [-1.259, 6.541, 1.799], [1.259, 2.18, 1.799], [2.518, 4.361, 1.799], [1.259, 6.541, 1.799], [3.777, 2.18, 1.799], [5.036, 4.361, 1.799], [0.0, 0.0, 1.799], [-1.259, 2.18, 1.799], [1.259, 5.088, 2.313], [3.777, 0.727, 2.313], [2.518, 2.907, 2.313], [3.777, 5.088, 2.313], [6.294, 0.727, 2.313], [5.036, 2.907, 2.313], [-1.259, 5.088, 2.313], [1.259, 0.727, 2.313], [0.0, 2.907, 2.313], [1.265, 5.089, 3.854], [3.778, 0.73, 3.85], [2.52, 2.909, 3.851], [3.777, 5.084, 3.85], [6.297, 0.728, 3.849], [5.038, 2.908, 3.847], [-1.261, 5.084, 3.853], [1.261, 0.732, 3.851], [0.005, 2.905, 3.852], [5.039, 1.458, 4.357], [-0.004, 5.814, 4.361], [3.782, 3.632, 4.365], [2.526, 5.818, 4.359], [0.0, 1.452, 4.364], [1.26, 3.635, 4.369], [2.52, 1.455, 4.367], [-2.52, 5.817, 4.363], [-1.256, 3.629, 4.366], [5.038, 1.456, 5.896], [2.534, 5.807, 5.896], [0.001, 5.813, 5.905], [3.78, 3.63, 5.916], [0.006, 1.451, 5.908], [1.265, 3.638, 5.917], [2.518, 1.459, 5.916], [-2.512, 5.812, 5.914], [-1.252, 3.629, 5.917], [1.266, 6.536, 6.372], [3.782, 2.18, 6.425], [7.563, -0.006, 6.413], [-0.0, 4.361, 6.421], [2.529, 4.361, 6.426], [5.041, 4.36, 6.42], [1.26, 2.186, 6.424], [-1.252, 2.178, 6.415], [-1.259, 6.541, 6.42], [5.036, -0.009, 7.892], [1.268, 2.179, 7.98], [3.775, 6.525, 7.991], [3.782, 2.178, 8.002], [2.529, 4.351, 8.002], [6.28, 2.189, 7.992], [5.032, 4.357, 7.999], [0.005, 4.357, 8.007], [-1.261, 6.528, 8.006], [6.276, 0.714, 8.408], [1.271, 5.093, 8.437], [3.792, 0.715, 8.442], [5.032, 2.898, 8.472], [2.526, 2.9, 8.49], [0.011, 2.899, 8.487], [1.246, 0.73, 8.491], [3.769, 5.082, 8.52], [-1.251, 5.079, 8.528], [1.261, 6.515, 9.889], [-0.29, 1.44, 10.19], [5.083, 4.156, 10.246], [2.528, 0.307, 10.293], [0.494, 4.2, 10.388], [2.448, 2.752, 10.456], [3.179, 5.365, 10.688], [4.706, 1.958, 11.072], [0.96, 2.054, 12.16], [-0.931, 5.252, 12.137], [1.478, 6.447, 12.364], [3.197, 3.6, 12.527], [-3.051, 6.247, 12.691], [-1.277, 2.925, 12.703], [3.092, 1.092, 12.923], [0.938, 4.218, 13.309], [4.86, 4.311, 14.271], [6.798, 1.039, 14.187], [1.549, 2.21, 14.646], [-0.502, 5.747, 14.608], [4.598, 1.948, 14.934], [2.632, 5.226, 14.946], [-2.7, 6.47, 15.449], [-0.643, 3.31, 15.26], [3.072, 3.269, 16.441], [1.206, 6.562, 16.407], [-0.384, 1.399, 16.794], [-2.174, 4.477, 16.843], [2.774, 0.84, 17.128], [0.86, 4.264, 17.174], [3.232, 5.567, 17.44], [4.964, 2.16, 17.624]]}, "structure_relaxed_in_r2scan": {"lattice_angstrom": [[7.553, 0.0, 0.0], [-3.777, 6.541, 0.0], [-3.864, 1.378, 33.666]], "species": ["Ni", "Ni", "Ti", "Ti", "Ti", "Ti", "Ni", "Ni", "Ni", "Ni", "Ti", "Ti", "Ti", "C", "Ti", "Ni", "C", "C", "C", "C", "C", "C", "C", "C", "C", "C", "C", "C", "C", "C", "C", "C", "C", "C", "C", "C", "C", "C", "C", "C", "C", "C", "C", "C", "C", "C", "C", "C", "C", "C", "C", "C", "C", "C", "C", "C", "C", "C", "C", "C", "C", "C", "C", "C", "C", "C", "C", "C", "C", "C", "C", "C", "C", "C", "C", "C", "C", "C", "C", "C", "C", "C", "C", "C", "C", "C", "C", "C", "C", "C", "C", "C", "C", "C", "C", "C", "C", "C", "C", "C", "C", "C", "C", "C", "C", "C", "C", "C", "C", "C", "C", "C", "C", "C", "C", "C", "C", "C", "C", "C", "C", "C", "C", "C", "C", "C", "C", "C", "C", "C", "C", "C", "C", "C", "C", "C", "C", "C", "C", "C", "C", "C", "C", "C", "C", "C", "C", "C", "C", "C", "C", "C", "C", "C", "C", "C", "C", "C", "C", "C", "C", "C", "C", "C", "C", "C", "C", "C", "C", "C", "C", "C", "C", "C", "C", "C", "C", "C", "C", "C", "C", "C", "C", "C", "C", "C", "C", "C", "C", "C", "C", "C", "C", "C", "C", "C", "Ni", "Ti", "Ti", "Ti", "Ti", "Ni", "Ni", "Ni", "Ni", "Ni", "Ti", "Ti", "Ti", "Ti", "Ni", "Ni", "Ni", "Ni", "Ti", "Ti", "Ti", "Ti", "Ni", "Ni", "Ni", "Ni", "Ti", "Ti", "Ti", "Ti", "Ni", "Ni"], "cartesian_positions_angstrom": [[5.34, 0.93, -15.237], [3.17, 4.0, -14.916], [-0.137, 2.24, -14.654], [-1.926, 5.219, -14.626], [1.071, 5.14, -14.369], [3.127, 1.507, -14.281], [3.43, 6.352, -14.104], [5.034, 2.963, -13.753], [1.851, 3.042, -12.89], [-0.677, 6.215, -12.669], [5.687, 0.938, -12.496], [3.846, 4.681, -12.317], [1.166, 0.868, -12.295], [3.69, 2.163, -12.233], [-0.712, 3.562, -12.246], [1.318, 5.137, -12.008], [3.762, 2.176, -10.625], [3.779, 6.531, -10.56], [-1.252, 6.525, -10.561], [6.288, 2.182, -10.558], [-2.491, 4.337, -10.537], [1.255, 2.204, -10.535], [2.514, 4.369, -10.494], [1.261, 6.529, -10.499], [0.032, 4.389, -10.454], [5.029, 2.895, -10.056], [2.514, 2.91, -10.062], [6.303, 0.723, -10.062], [3.795, 5.09, -10.044], [3.768, 0.721, -10.07], [-1.259, 5.093, -10.045], [1.265, 0.726, -10.057], [0.01, 2.903, -10.042], [1.277, 5.098, -9.948], [5.024, 2.901, -8.489], [2.519, 2.902, -8.487], [3.777, 0.732, -8.491], [6.296, 0.726, -8.482], [3.786, 5.085, -8.474], [1.259, 0.732, -8.48], [-1.26, 5.087, -8.474], [-0.002, 2.91, -8.473], [1.262, 5.093, -8.432], [3.774, 3.631, -7.974], [-1.265, 3.63, -7.976], [2.52, 1.452, -7.977], [5.036, 1.455, -7.977], [-0.005, 1.456, -7.976], [2.526, 5.815, -7.96], [-2.513, 5.818, -7.974], [1.262, 3.633, -7.961], [-0.007, 5.82, -7.962], [3.78, 3.632, -6.426], [-1.259, 3.632, -6.428], [2.52, 1.453, -6.426], [5.032, 1.453, -6.428], [2.525, 5.817, -6.418], [1.258, 3.632, -6.42], [0.004, 1.453, -6.424], [-2.519, 5.818, -6.423], [0.001, 5.819, -6.421], [5.038, 4.362, -5.915], [-0.002, 4.362, -5.911], [2.521, 4.359, -5.914], [3.777, 2.181, -5.91], [5.039, 0.002, -5.911], [7.554, 0.003, -5.904], [1.262, 2.18, -5.912], [-1.26, 2.178, -5.917], [2.518, 0.0, -5.912], [-2.517, 4.362, -4.37], [-0.0, 4.36, -4.368], [2.517, 4.361, -4.372], [3.776, 2.18, -4.366], [5.036, -0.0, -4.369], [0.002, 0.001, -4.362], [2.518, 0.001, -4.37], [1.26, 2.182, -4.37], [6.294, 2.181, -4.372], [5.036, 2.908, -3.856], [3.776, 5.086, -3.855], [6.293, 0.729, -3.855], [-0.001, 2.906, -3.855], [-1.259, 5.089, -3.855], [1.261, 0.73, -3.853], [2.518, 2.908, -3.854], [1.259, 5.088, -3.855], [3.777, 0.726, -3.854], [5.036, 2.907, -2.313], [3.777, 5.088, -2.313], [6.294, 0.727, -2.313], [0.0, 2.907, -2.313], [-1.259, 5.088, -2.313], [1.259, 0.727, -2.313], [2.518, 2.907, -2.313], [1.259, 5.088, -2.313], [3.777, 0.727, -2.313], [-1.259, 3.634, -1.799], [-2.518, 5.814, -1.799], [0.0, 1.454, -1.799], [1.259, 3.634, -1.799], [0.0, 5.814, -1.799], [2.518, 1.454, -1.799], [3.777, 3.634, -1.799], [2.518, 5.814, -1.799], [5.036, 1.454, -1.799], [-1.259, 3.634, -0.257], [-2.518, 5.814, -0.257], [0.0, 1.454, -0.257], [1.259, 3.634, -0.257], [0.0, 5.814, -0.257], [2.518, 1.454, -0.257], [3.777, 3.634, -0.257], [2.518, 5.814, -0.257], [5.036, 1.454, -0.257], [0.0, 4.361, 0.257], [-1.259, 6.541, 0.257], [1.259, 2.18, 0.257], [2.518, 4.361, 0.257], [1.259, 6.541, 0.257], [3.777, 2.18, 0.257], [5.036, 4.361, 0.257], [0.0, 0.0, 0.257], [-1.259, 2.18, 0.257], [0.0, 4.361, 1.799], [-1.259, 6.541, 1.799], [1.259, 2.18, 1.799], [2.518, 4.361, 1.799], [1.259, 6.541, 1.799], [3.777, 2.18, 1.799], [5.036, 4.361, 1.799], [0.0, 0.0, 1.799], [-1.259, 2.18, 1.799], [1.259, 5.088, 2.313], [3.777, 0.727, 2.313], [2.518, 2.907, 2.313], [3.777, 5.088, 2.313], [6.294, 0.727, 2.313], [5.036, 2.907, 2.313], [-1.259, 5.088, 2.313], [1.259, 0.727, 2.313], [0.0, 2.907, 2.313], [1.26, 5.085, 3.855], [3.774, 0.726, 3.855], [2.52, 2.908, 3.86], [3.776, 5.088, 3.855], [6.298, 0.727, 3.854], [5.038, 2.905, 3.855], [-1.259, 5.089, 3.853], [1.261, 0.723, 3.857], [-0.002, 2.906, 3.858], [5.036, 1.453, 4.364], [-0.003, 5.811, 4.364], [3.781, 3.635, 4.372], [2.519, 5.813, 4.365], [0.003, 1.452, 4.366], [1.257, 3.634, 4.369], [2.518, 1.453, 4.37], [-2.516, 5.81, 4.369], [-1.26, 3.638, 4.368], [5.037, 1.456, 5.906], [2.521, 5.813, 5.906], [-0.006, 5.811, 5.909], [3.774, 3.634, 5.925], [0.0, 1.454, 5.913], [1.26, 3.634, 5.918], [2.518, 1.458, 5.918], [-2.519, 5.815, 5.923], [-1.259, 3.634, 5.922], [1.255, 6.54, 6.385], [3.78, 2.179, 6.429], [7.554, -0.0, 6.422], [-0.001, 4.359, 6.427], [2.518, 4.364, 6.43], [5.034, 4.362, 6.425], [1.256, 2.182, 6.418], [-1.256, 2.181, 6.421], [-1.263, 6.545, 6.424], [5.022, -0.005, 7.906], [1.263, 2.185, 7.975], [3.776, 6.529, 7.999], [3.781, 2.183, 8.01], [2.519, 4.36, 8.013], [6.283, 2.187, 8.001], [5.024, 4.363, 8.004], [-0.01, 4.361, 8.013], [-1.269, 6.542, 8.006], [6.269, 0.711, 8.424], [1.259, 5.104, 8.447], [3.79, 0.723, 8.454], [5.034, 2.891, 8.479], [2.516, 2.907, 8.49], [0.008, 2.9, 8.497], [1.241, 0.744, 8.492], [3.761, 5.094, 8.506], [-1.261, 5.096, 8.508], [1.285, 6.517, 9.981], [-0.271, 1.375, 10.19], [5.094, 4.217, 10.227], [2.546, 0.364, 10.331], [0.578, 4.169, 10.406], [2.488, 2.758, 10.45], [3.203, 5.378, 10.786], [4.82, 2.0, 11.043], [1.036, 2.037, 12.162], [-0.797, 5.277, 12.115], [1.582, 6.485, 12.393], [3.301, 3.593, 12.515], [-2.932, 6.254, 12.719], [-1.206, 2.942, 12.685], [3.217, 1.111, 12.898], [1.05, 4.212, 13.294], [4.965, 4.323, 14.239], [6.882, 1.024, 14.203], [1.636, 2.188, 14.63], [-0.403, 5.734, 14.566], [4.684, 1.985, 14.945], [2.768, 5.185, 14.983], [-2.604, 6.443, 15.474], [-0.546, 3.32, 15.234], [3.111, 3.209, 16.48], [1.341, 6.587, 16.313], [-0.281, 1.411, 16.772], [-2.102, 4.402, 16.84], [2.892, 0.71, 17.146], [0.899, 4.303, 17.154], [3.323, 5.543, 17.411], [5.028, 2.1, 17.676]]}}], "notes_on_the_results": {"notes": ["the chemical potentials given are in the middle of the range that the two crystals allow; the search could add or remove atoms at those, as if from a reservoir, and the interface energy includes what that gained; had the two crystals been their only source, with pure elements left over, the same cells would give about 2.7 J/m², or less if those elements reacted in turn"]}, "run_times": ["structure search with the learned potential PET-MAD, 7 runs (192 to 245 atoms): 1,381 to 1,531 s each on 16 vCPUs (AMD EPYC).", "r²SCAN relaxation in our DFT code, 4 runs (210 to 245 atoms): 353 to 1,586 s each on 16 vCPUs (AMD EPYC, Intel Xeon).", "r²SCAN single point in our DFT code (210 atoms): 2,288 s on 16 vCPUs (Intel Xeon).", "r²SCAN single point in our DFT code, 3 runs (210 to 245 atoms): 146 to 502 s each on 16 vCPUs (AMD EPYC, Intel Xeon)."]}